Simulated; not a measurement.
{"formula": "BP0.476As0.524O4", "space_group": "I-4", "property": "random alloy", "of": {"alloy": "BP1-xAsxO4", "x": 0.524}, "method": {"name": "r²SCAN on a special quasirandom cell of 126 atoms, at 0 K and without the entropy of mixing; the gap is HSE06's without spin–orbit coupling, self-consistent on one k-point, plus what a dense mesh adds in the end members, and with degenerate band edges averaged", "program": "The DFT code, and icet 4.0 for the arrangement", "known_error": "In our tests on 19 crystals other than halides to which it gave over 6 eV, HSE06 missed the measured gap, mostly an edge of absorption, by 0.65 eV on average, and was usually too narrow; in 15 alloys, mostly of tetrahedral semiconductors, its bowing was 0.2 eV off on average."}, "notes": ["In our tests two codes' mixing energies differed by up to 1.3 meV per atom, which here would be 0.03 eV in the interaction parameter.", "The distances are means over each shared site's 4 nearest atoms.", "Coordinates of k are in the reciprocal axes of the conventional cell."], "structure": {"cell": {"a": 4.421, "c": 6.743}, "sites": [["B", "2a", 0, 0, 0], [{"P": 0.476, "As": 0.524}, "2c", 0, 0.5, 0.25], ["O", "8g", 0.1484, 0.2327, 0.1201]], "relaxed_in": "r²SCAN", "starting_structure": "one between the relaxed BPO4 and BAsO4, both begun in the structure of BPO4, which is a measured one from the Crystallography Open Database"}, "values": {"band_gap_eV": 7.36, "band_gap_with_spin_orbit_eV": 7.36, "gap_type": "indirect", "valence_top_at": "zone-boundary point k = (0.5, 0, 0.5)", "conduction_bottom_at": "Γ", "least_direct_gap_eV": 7.56, "bowing_at_this_x_eV": 3.11, "end_members_gaps_in_this_structure_eV": {"BPO4": 9.52, "BAsO4": 6.86}, "mixing_energy_meV_per_atom": 2.9, "interaction_parameter_eV_per_shared_site": 0.069, "formation_energy_eV_per_atom": -2.134, "density_g_per_cm3": 3.25, "volume_Å3_per_atom": 10.98, "volume_above_vegards_law_percent": 0.0, "mean_nearest_neighbour_distances_Å": {"P–O": 1.53, "As–O": 1.68}}, "ground_state": {"method": "r²SCAN", "program": "dft", "energy_above_hull_meV_per_atom": 3}, "notes_on_the_results": {"notes": ["The structure is the supercell's average, in BPO4's symmetry, and the atoms lie up to 0.17 Å from its sites. A learned potential took the relaxation's first steps, and DFT finished it.", "The formation energy is relative to α-rhombohedral B, black As (not its usual form), black P (measured enthalpies usually start from red P or else from white P, which lies higher) and O₂ molecules."]}, "run_times": {"this_property": ["r²SCAN single point, 2 runs (6 atoms): 6 s (576 k-points) and 7 s (144 k-points, spin-polarised) on 4 vCPUs (AMD EPYC).", "r²SCAN relaxation (6 atoms, 144 k-points, 6 steps): 7 s on 4 vCPUs (AMD EPYC).", "r²SCAN single point with band energies, 2 runs (6 atoms, 144 k-points): 6 s (bands at 126 k-points) and 6 s (bands at 21 k-points) on 4 vCPUs (AMD EPYC).", "The learned potential PET-MAD, first guess at the structure, which DFT may not use (6 atoms): 10 s on 4 vCPUs (AMD EPYC).", "r²SCAN single point, 4 runs (6 atoms): from 6 s (5×5×5 k-mesh, spin-polarised) to 8 s (168 k-points) on 4 vCPUs (AMD EPYC), summing to 29 s.", "r²SCAN relaxation (6 atoms, 5×5×5 k-mesh, 6 steps): 8 s on 4 vCPUs (AMD EPYC).", "r²SCAN relaxation (126 atoms, 2×2×2 k-mesh, 4 steps): 48 s on 16 vCPUs (AMD EPYC).", "r²SCAN single point with band energies, 5 runs (6 atoms): from 5 s (21 k-points, bands at 4 k-points) to 9 s (5×5×5 k-mesh, bands at 128 k-points) on 4 vCPUs (AMD EPYC), summing to 31 s.", "r²SCAN single point with band energies (126 atoms, 1 k-point, bands at 10 k-points): 39 s on 16 vCPUs (AMD EPYC).", "The learned potential PET-MAD, relaxations of the shaken end members, with the choice of their supercell (126 atoms): 86 s on 4 vCPUs (AMD EPYC).", "HSE06 single point with band energies, 4 runs (6 atoms, bands at 4 k-points): from 5 s (75 k-points) to 7 s (21 k-points) on 16 vCPUs (AMD EPYC), summing to 23 s.", "icet and the learned potential PET-MAD, search for a special quasirandom structure, and its relaxation to start DFT from (126 atoms): 67 s on 4 vCPUs (AMD EPYC).", "r²SCAN+SOC single point with band energies, 2 runs (6 atoms, 21 k-points, bands at 4 k-points): 6 to 8 s each on 4 vCPUs (AMD EPYC).", "HSE06 single point with unfolded bands (126 atoms, 1 k-point, bands at 4 k-points): 21 min on 16 vCPUs (AMD EPYC).", "Together these used 6.5 vCPU-hours.", "Its runs, timed or not, include those on its pure end members."]}}